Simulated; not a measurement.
{"formula": "Yb2Si2O7", "space_group": "C2/m", "property": "electric field gradients and quadrupole couplings", "method": {"name": "r²SCAN", "program": "dft", "known_error": "In our tests on 74 crystals, none a known magnet or with a U, 83 quadrupole couplings lay typically 10% from the measured ones, but small ones can be far off, and in four salts with nearly degenerate d orbitals Fe's Mössbauer splittings were mostly 1.6 to 3 times too large."}, "notes": ["The gradients are for atoms at rest. Vzz is the tensor's principal value of largest size. A coupling is the size of eQVzz/h, for the isotope's tabulated quadrupole moment Q (Stone, IAEA, INDC(NDS)-0833, 2021). A site's number counts its element's sites in the structure's order.", "Spin–orbit coupling is left out, which can move the gradients at and beside Yb. In our tests it moved some heavy elements' by next to nothing, and Bi's in Bi₂Se₃ by over half.", "The gradients are those of the magnetic state, whose order, uneven filling of the orbitals or slight distortion can give a site a gradient or an asymmetry that the structure's symmetry forbids. Where it makes a site's atoms differ, the largest is given. An NQR line leaves out the hyperfine field of that order, which would split it.", "The remaining notes are on the crystal's structure and ground state.", "r²SCAN binds trivalent Yb too weakly, by about 0.6 eV for each Yb atom beyond its usual error, and divalent YbCl₂ by 0.4, in our tests against measurement. It also puts Yb's filled 4f levels too high, which narrows the gap of a compound of divalent Yb or closes it.", "Beside the open 4f shell of trivalent Ce, Eu or Yb, the gap in r²SCAN usually opens at the 4f levels, and was 4 to 8 times too narrow in our tests on five oxides.", "With spin–orbit coupling a gap in r²SCAN is usually too narrow, so it needn't be nearer the real one than the gap without.", "r²SCAN can choose the wrong magnetic order, or give one to a crystal that really has none."], "caution": "The crystal's structure or ground state is in some doubt; see the notes after the results.", "values": {"sites": {"Yb": {"Vzz_1e21_V_per_m2": null}, "Si": {"Vzz_1e21_V_per_m2": 2.02, "asymmetry": 0.28}, "O1": {"Vzz_1e21_V_per_m2": 9.23, "asymmetry": 0.15, "Vzz_axis": "towards a neighbouring Si", "isotope": "17O", "quadrupole_coupling_size_MHz": 5.71, "highest_NQR_line_MHz": 1.71}, "O2": {"Vzz_1e21_V_per_m2": 5.38, "asymmetry": 0.67, "Vzz_axis": "towards a neighbouring Si", "isotope": "17O", "quadrupole_coupling_size_MHz": 3.33, "highest_NQR_line_MHz": 0.93}, "O3": {"Vzz_1e21_V_per_m2": 4.82, "asymmetry": 0.38, "Vzz_axis": "towards a neighbouring Si", "isotope": "17O", "quadrupole_coupling_size_MHz": 2.98, "highest_NQR_line_MHz": 0.871}}}, "structure": {"cell": {"a": 6.79, "b": 8.922, "c": 4.702, "beta": 102.25}, "sites": [["Yb", "4g", 0, 0.3084, 0], ["Si", "4i", 0.2182, 0, 0.4094], ["O", "2c", 0, 0, 0.5], ["O", "4i", 0.3836, 0, 0.7147], ["O", "8j", 0.2347, 0.1504, 0.2183]], "relaxed_in": "r²SCAN", "starting_structure": "a measured one from the Crystallography Open Database"}, "ground_state": {"method": "r²SCAN", "program": "dft", "energy_above_hull_meV_per_atom": 0, "magnetic_order": "antiferromagnetic", "kind_of_order_is_decided_in_this_method": false}, "notes_on_the_results": {"notes": ["In 10²¹ V/m², Vzz comes out as +16.1 (asymmetry 0.61) at Yb. That isn't given as a value, since the f shell may be partly filled, and this calculation can't be relied on for which of its orbitals are filled.", "By Löwdin's projections, O1's p orbital along the axis of Vzz holds 1.59 electrons, and the two across it 1.82 each on average; O2's p orbital along the axis of Vzz holds 1.62 electrons, and the two across it 1.75 each on average; O3's p orbital along the axis of Vzz holds 1.62 electrons, and the two across it 1.74 each on average. These counts move charge from anions to cations, so they compare only between sites with like neighbours, and to about 0.03 electron. In our tests such counts followed large changes of a gradient, but not always those of about 10%.", "The remaining notes are on the crystal's structure and ground state.", "The magnetic order is undecided, since the states that were compared may fill their orbitals differently."]}, "run_times": {"this_property": ["r²SCAN single point with electric field gradients (22 atoms, 144 k-points, spin-polarised): 42 s on 16 vCPUs (AMD EPYC).", "r²SCAN single point (22 atoms, 144 k-points, spin-polarised): 56 s on 16 vCPUs (AMD EPYC).", "Together these used 26 vCPU-minutes."]}}